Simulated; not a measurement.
{"material": "NbTe₂ on Si(001)", "family": "metallic compounds on silicon and germanium", "design": {"semiconductor": "Si", "face": "(001)", "contact": "NbTe2"}, "name": "NbTe₂ on Si(001)", "semiconductor": "Si", "semiconductor_face": "(001)", "contact": "NbTe2", "contact_structure": "relaxed from COD 2310357", "contact_space_group": "C2/m", "spin": "none, so any magnetic order is left out", "terminating_element": null, "segregated_element": null, "method": "Periodic cells of alternating semiconductor and contact, each with two interfaces and its own orientation of the contact, which takes the strain. The learned potential PET-MAD chose each cell's endings and arrangement. Our DFT code then relaxed all but the semiconductor's middle in r²SCAN (PAW, 480 eV). A barrier joins r²SCAN's Fermi level to the bulk's HSE06 band edges through the electrostatic potential in that middle, with spin–orbit coupling in the valence edge. It and the interface energy are means of the cell's two interfaces. The interface energy is against the bulk semiconductor and the strained contact, whose strain energy is the learned potential's, at the chemical potentials given, which are in the middle of any range that is left free, and against the pure element for any added atoms. That with no reservoir has each cell at the potentials that favour it least, of those that the two crystals allow. A relaxation has settled once its forces are under 0.12 eV/Å and the next step promises under 0.03 eV, or once they are under 0.35 eV/Å and two steps have gained under 0.03 eV.", "check_against_measurements": {"summary": "This method failed its comparison with measurements on such contacts. Against published barriers of 12 compound contacts on Si and Ge, half of them sputtered nitrides and most with one reading, it was 0.30 eV off (root mean square). The difference between two contacts was 0.36 eV off, which is worse than the 0.26 eV of predicting none, and had the right sign in only 7 of 18 pairs that differ by 0.2 eV or more. Three of the nitrides, including the worst miss, had an amorphous layer at the interface, which the calculation lacks, but it fails without them too. SiGe and interface energies are unchecked. So these values are this method's, and aren't known to be a real contact's.", "properties": {}}, "notes": ["every interface is clean and at 0 K; the search lets the outer 3 to 4 Å of each crystal mix, which for a reactive metal can take up most or all of the contact, as that may be only 11 Å thick", "the search is short and can miss the lowest arrangement, and the barriers have no image lowering or band bending", "the k-mesh is shifted to leave out the zone's centre, so states at a band's very edge aren't sampled; a negative barrier means that the Fermi level lies in the band, and its size is rough", "VASP supplied the band edges' small steps from the k-mesh to the true extrema, and the spin–orbit shift"], "electron_barrier_eV": 0.43, "hole_barrier_eV": 0.69, "hse06_band_gap_eV": 1.12, "interface_energy_J_per_m2": 0.96, "interface_energy_with_no_reservoir_J_per_m2": 1.13, "values_are": "means over the cells", "cells_without_a_result": 0, "barrier_standard_error_eV": 0.1, "barrier_standard_error_is": "from the 0.14 eV by which such a contact's cells usually scatter", "chemical_potentials_against_the_elements_eV": {"Si": 0.0, "Nb": -0.81, "Te": -0.4}, "cells": [{"contact_face": "(001)", "contact_strains_percent": [4.1, 1.9], "area_angstrom2": 118.4, "formula": "Nb25Si144Te56", "electron_barrier_eV": 0.41, "hole_barrier_eV": 0.7, "interface_energy_J_per_m2": 0.95, "k_mesh": [4, 2, 1], "largest_force_eV_per_angstrom": 0.118, "relaxation_settled": true, "thickest_mixed_layer_angstrom": 0.0, "contact_atoms": 81, "contact_atoms_over_3.6_angstrom_from_the_semiconductors": 60, "structure_from_the_learned_potential": {"lattice_angstrom": [[7.693, 0.0, 0.0], [0.0, 15.386, 0.0], [-1.873, -3.445, 44.953]], "species": ["Te", "Te", "Te", "Te", "Nb", "Nb", "Nb", "Nb", "Nb", "Nb", "Nb", "Nb", "Te", "Te", "Te", "Te", "Te", "Te", "Te", "Te", "Si", "Si", "Si", "Si", "Si", "Si", "Si", "Si", "Si", "Si", "Si", "Si", "Si", "Si", "Si", "Si", "Si", "Si", "Si", "Si", "Si", "Si", "Si", "Si", "Si", "Si", "Si", "Si", "Si", "Si", "Si", "Si", "Si", "Si", "Si", "Si", "Si", "Si", "Si", "Si", "Si", "Si", "Si", "Si", "Si", "Si", "Si", "Si", "Si", "Si", "Si", "Si", "Si", "Si", "Si", "Si", "Si", "Si", "Si", "Si", "Si", "Si", "Si", "Si", "Si", "Si", "Si", "Si", "Si", "Si", "Si", "Si", "Si", "Si", "Si", "Si", "Si", "Si", "Si", "Si", "Si", "Si", "Si", "Si", "Si", "Si", "Si", "Si", "Si", "Si", "Si", "Si", "Si", "Si", "Si", "Si", "Si", "Si", "Si", "Si", "Si", "Si", "Si", "Si", "Si", "Si", "Si", "Si", "Si", "Si", "Si", "Si", "Si", "Si", "Si", "Si", "Si", "Si", "Si", "Si", "Si", "Si", "Si", "Si", "Si", "Si", "Si", "Si", "Si", "Si", "Si", "Si", "Si", "Si", "Si", "Si", "Si", "Si", "Si", "Si", "Si", "Si", "Si", "Si", "Te", "Te", "Te", "Te", "Te", "Te", "Te", "Te", "Nb", "Nb", "Nb", "Nb", "Nb", "Te", "Te", "Te", "Te", "Te", "Te", "Te", "Te", "Te", "Te", "Te", "Te", "Te", "Te", "Te", "Te", "Nb", "Nb", "Nb", "Nb", "Te", "Te", "Te", "Te", "Nb", "Nb", "Nb", "Nb", "Te", "Te", "Te", "Te", "Nb", "Nb", "Nb", "Nb", "Te", "Te", "Te", "Te", "Te", "Te", "Te", "Te", "Te", "Te", "Te", "Te"], "cartesian_positions_angstrom": [[0.747, 8.963, -18.037], [2.984, 1.402, -17.995], [6.793, 1.299, -17.945], [4.644, 9.155, -17.922], [0.965, 3.312, -17.702], [2.524, 11.024, -17.662], [4.966, 3.376, -17.681], [6.671, 11.073, -17.661], [0.712, 9.845, -15.431], [3.09, 2.138, -15.378], [5.157, 9.831, -15.266], [6.323, 2.126, -15.274], [4.755, 15.247, -15.1], [6.71, 7.56, -15.102], [2.836, 7.895, -15.097], [0.962, 0.187, -15.099], [4.642, 4.423, -15.178], [6.834, 12.127, -15.15], [2.942, 11.781, -15.082], [0.828, 4.076, -15.125], [5.738, 0.716, -12.854], [5.796, 8.402, -12.838], [5.873, 3.198, -12.899], [5.665, 10.877, -12.886], [1.859, 0.71, -12.798], [2.002, 8.413, -12.783], [2.038, 3.105, -12.87], [1.83, 10.804, -12.838], [3.812, 0.124, -11.6], [0.042, 7.824, -11.601], [3.938, 3.743, -11.609], [7.635, 0.106, -11.56], [7.607, 11.441, -11.608], [3.905, 7.789, -11.542], [3.774, 11.429, -11.572], [0.087, 3.735, -11.599], [3.821, 13.469, -10.348], [0.037, 5.773, -10.36], [7.663, 13.454, -10.337], [3.881, 5.75, -10.33], [3.797, 1.935, -10.103], [0.055, 9.632, -10.101], [7.639, 1.934, -10.089], [3.909, 9.621, -10.075], [1.903, 13.465, -8.938], [5.806, 5.766, -8.938], [5.745, 13.461, -8.934], [1.946, 5.771, -8.937], [1.883, 1.929, -8.765], [5.725, 1.934, -8.762], [1.967, 9.624, -8.76], [5.825, 9.627, -8.754], [1.938, 11.582, -7.485], [1.911, 3.886, -7.488], [5.762, 3.887, -7.482], [5.784, 11.582, -7.479], [5.75, 15.353, -7.491], [5.795, 7.657, -7.491], [1.904, 15.352, -7.491], [1.944, 7.659, -7.49], [3.857, 11.556, -6.121], [3.831, -0.016, -6.125], [3.837, 3.864, -6.124], [3.865, 7.677, -6.127], [0.014, 11.558, -6.121], [-0.016, -0.015, -6.126], [-0.007, 3.862, -6.121], [0.018, 7.676, -6.124], [3.846, 13.462, -4.76], [3.846, 1.923, -4.76], [3.846, 5.77, -4.76], [3.846, 9.616, -4.76], [0.0, 13.462, -4.76], [0.0, 1.923, -4.76], [0.0, 5.77, -4.76], [0.0, 9.616, -4.76], [5.77, 9.616, -3.4], [5.77, 13.462, -3.4], [5.77, 1.923, -3.4], [5.77, 5.77, -3.4], [1.923, 9.616, -3.4], [1.923, 13.462, -3.4], [1.923, 1.923, -3.4], [1.923, 5.77, -3.4], [5.77, 11.539, -2.04], [5.77, 15.386, -2.04], [5.77, 3.846, -2.04], [5.77, 7.693, -2.04], [1.923, 11.539, -2.04], [1.923, 15.386, -2.04], [1.923, 3.846, -2.04], [1.923, 7.693, -2.04], [0.0, 7.693, -0.68], [0.0, 11.539, -0.68], [0.0, 0.0, -0.68], [0.0, 3.846, -0.68], [3.846, 7.693, -0.68], [3.846, 11.539, -0.68], [3.846, 0.0, -0.68], [3.846, 3.846, -0.68], [0.0, 9.616, 0.68], [0.0, 13.462, 0.68], [0.0, 1.923, 0.68], [0.0, 5.77, 0.68], [3.846, 9.616, 0.68], [3.846, 13.462, 0.68], [3.846, 1.923, 0.68], [3.846, 5.77, 0.68], [1.923, 5.77, 2.04], [1.923, 9.616, 2.04], [1.923, 13.462, 2.04], [1.923, 1.923, 2.04], [5.77, 5.77, 2.04], [5.77, 9.616, 2.04], [5.77, 13.462, 2.04], [5.77, 1.923, 2.04], [1.923, 7.693, 3.4], [1.923, 11.539, 3.4], [1.923, 15.386, 3.4], [1.923, 3.846, 3.4], [5.77, 7.693, 3.4], [5.77, 11.539, 3.4], [5.77, 15.386, 3.4], [5.77, 3.846, 3.4], [3.846, 3.846, 4.76], [3.846, 7.693, 4.76], [3.846, 11.539, 4.76], [3.846, 0.0, 4.76], [0.0, 3.846, 4.76], [0.0, 7.693, 4.76], [0.0, 11.539, 4.76], [0.0, 0.0, 4.76], [3.78, 5.764, 6.055], [3.855, 9.625, 6.19], [3.916, 13.46, 6.069], [3.853, 1.926, 6.191], [7.61, 5.764, 6.06], [7.694, 9.62, 6.187], [7.745, 13.457, 6.057], [-0.008, 1.93, 6.19], [1.841, 5.752, 7.361], [5.678, 5.758, 7.397], [1.986, 13.43, 7.366], [5.853, 13.463, 7.41], [1.928, 9.63, 7.598], [5.78, 9.627, 7.612], [1.921, 1.93, 7.591], [5.769, 1.943, 7.627], [1.838, 3.944, 8.868], [5.687, 3.954, 8.921], [1.859, 7.589, 8.809], [5.709, 7.597, 8.856], [5.869, 11.64, 8.906], [2.003, 11.637, 8.896], [1.988, 15.274, 8.804], [5.869, 15.307, 8.891], [7.615, 4.599, 10.112], [3.72, 4.594, 10.129], [7.637, 6.974, 10.046], [3.752, 6.98, 10.065], [3.954, 12.256, 10.122], [0.114, 12.287, 10.157], [3.918, 14.626, 10.003], [0.127, 14.674, 10.109], [7.185, 3.952, 12.536], [3.249, 3.9, 12.537], [4.323, 11.582, 12.546], [0.412, 11.566, 12.572], [7.176, 7.818, 12.377], [3.171, 7.853, 12.359], [3.72, 0.066, 12.392], [0.759, 0.132, 12.49], [5.175, 5.936, 13.009], [4.146, 13.564, 14.562], [0.603, 13.521, 14.613], [2.981, 5.924, 14.78], [7.406, 5.944, 14.741], [6.232, 11.728, 15.511], [1.314, 3.821, 15.555], [2.439, 11.604, 15.579], [5.192, 4.107, 15.394], [5.192, 7.714, 15.146], [6.238, 15.425, 14.853], [2.369, 15.519, 15.411], [1.372, 8.049, 15.307], [7.06, 6.114, 17.69], [0.574, 13.596, 17.609], [3.122, 5.971, 17.708], [4.443, 13.728, 17.574], [6.937, 2.01, 18.252], [0.62, 9.826, 18.329], [3.19, 2.205, 18.312], [4.437, 9.647, 18.306], [6.235, 11.701, 18.447], [1.085, 4.038, 18.483], [2.637, 11.723, 18.484], [5.193, 4.127, 18.466], [6.468, 12.677, 20.906], [1.13, 4.973, 20.962], [2.639, 12.853, 20.917], [4.993, 5.163, 20.935], [6.733, 2.955, 20.985], [0.897, 10.641, 21.051], [3.23, 2.956, 21.05], [4.394, 10.657, 21.008], [6.519, 8.628, 21.138], [1.143, 0.931, 21.095], [2.661, 8.444, 21.17], [4.972, 0.756, 21.126], [6.688, 9.528, 23.629], [1.22, 1.819, 23.6], [2.616, 9.516, 23.639], [4.837, 1.809, 23.603], [6.869, 3.712, 23.728], [0.807, 11.584, 23.752], [3.046, 3.876, 23.773], [4.623, 11.428, 23.751], [6.867, 15.275, 24.332], [0.785, 7.472, 24.361], [3.024, 15.156, 24.337], [4.672, 7.608, 24.373], [6.64, 9.676, 26.583], [1.072, 1.85, 26.539], [2.716, 9.548, 26.605], [4.96, 1.954, 26.584]]}, "structure_relaxed_in_r2scan": {"lattice_angstrom": [[7.693, 0.0, 0.0], [0.0, 15.386, 0.0], [-2.017, -3.04, 45.059]], "species": ["Te", "Te", "Te", "Te", "Nb", "Nb", "Nb", "Nb", "Nb", "Nb", "Nb", "Nb", "Te", "Te", "Te", "Te", "Te", "Te", "Te", "Te", "Si", "Si", "Si", "Si", "Si", "Si", "Si", "Si", "Si", "Si", "Si", "Si", "Si", "Si", "Si", "Si", "Si", "Si", "Si", "Si", "Si", "Si", "Si", "Si", "Si", "Si", "Si", "Si", "Si", "Si", "Si", "Si", "Si", "Si", "Si", "Si", "Si", "Si", "Si", "Si", "Si", "Si", "Si", "Si", "Si", "Si", "Si", "Si", "Si", "Si", "Si", "Si", "Si", "Si", "Si", "Si", "Si", "Si", "Si", "Si", "Si", "Si", "Si", "Si", "Si", "Si", "Si", "Si", "Si", "Si", "Si", "Si", "Si", "Si", "Si", "Si", "Si", "Si", "Si", "Si", "Si", "Si", "Si", "Si", "Si", "Si", "Si", "Si", "Si", "Si", "Si", "Si", "Si", "Si", "Si", "Si", "Si", "Si", "Si", "Si", "Si", "Si", "Si", "Si", "Si", "Si", "Si", "Si", "Si", "Si", "Si", "Si", "Si", "Si", "Si", "Si", "Si", "Si", "Si", "Si", "Si", "Si", "Si", "Si", "Si", "Si", "Si", "Si", "Si", "Si", "Si", "Si", "Si", "Si", "Si", "Si", "Si", "Si", "Si", "Si", "Si", "Si", "Si", "Si", "Te", "Te", "Te", "Te", "Te", "Te", "Te", "Te", "Nb", "Nb", "Nb", "Nb", "Nb", "Te", "Te", "Te", "Te", "Te", "Te", "Te", "Te", "Te", "Te", "Te", "Te", "Te", "Te", "Te", "Te", "Nb", "Nb", "Nb", "Nb", "Te", "Te", "Te", "Te", "Nb", "Nb", "Nb", "Nb", "Te", "Te", "Te", "Te", "Nb", "Nb", "Nb", "Nb", "Te", "Te", "Te", "Te", "Te", "Te", "Te", "Te", "Te", "Te", "Te", "Te"], "cartesian_positions_angstrom": [[0.701, 8.993, -18.006], [3.078, 1.277, -17.977], [6.906, 1.308, -17.886], [4.574, 9.04, -17.888], [1.282, 3.331, -17.723], [2.486, 11.052, -17.679], [5.046, 3.3, -17.69], [6.439, 11.03, -17.645], [0.686, 9.671, -15.374], [3.106, 1.968, -15.342], [5.258, 9.71, -15.235], [6.229, 2.007, -15.241], [4.771, 15.058, -15.094], [6.72, 7.37, -15.112], [2.854, 7.796, -15.081], [0.939, 0.097, -15.079], [4.532, 4.305, -15.195], [6.963, 12.008, -15.142], [3.016, 11.621, -15.087], [0.774, 3.924, -15.141], [5.72, 0.635, -12.878], [5.815, 8.327, -12.88], [5.826, 3.176, -12.93], [5.709, 10.869, -12.915], [1.849, 0.672, -12.783], [1.995, 8.36, -12.768], [1.967, 3.08, -12.875], [1.878, 10.768, -12.834], [3.81, 0.095, -11.593], [0.031, 7.791, -11.581], [3.894, 3.735, -11.649], [7.619, 0.094, -11.55], [7.638, 11.435, -11.63], [3.919, 7.777, -11.544], [3.815, 11.408, -11.577], [0.035, 3.706, -11.596], [3.835, 13.45, -10.343], [0.013, 5.744, -10.355], [7.68, 13.442, -10.337], [3.858, 5.734, -10.339], [3.769, 1.927, -10.118], [0.073, 9.623, -10.108], [7.614, 1.918, -10.079], [3.929, 9.606, -10.074], [1.916, 13.458, -8.936], [5.783, 5.759, -8.942], [5.758, 13.45, -8.937], [1.927, 5.772, -8.938], [1.866, 1.934, -8.766], [5.694, 1.933, -8.768], [1.98, 9.619, -8.765], [5.844, 9.616, -8.759], [1.947, 11.577, -7.485], [1.897, 3.888, -7.485], [5.744, 3.885, -7.48], [5.794, 11.574, -7.481], [5.748, 15.348, -7.501], [5.792, 7.647, -7.491], [1.908, 15.352, -7.498], [1.937, 7.658, -7.49], [3.865, 11.554, -6.121], [3.832, -0.017, -6.126], [3.824, 3.866, -6.12], [3.86, 7.676, -6.126], [0.02, 11.555, -6.121], [-0.016, -0.016, -6.131], [-0.02, 3.865, -6.12], [0.014, 7.675, -6.122], [3.846, 13.462, -4.76], [3.846, 1.923, -4.76], [3.846, 5.77, -4.76], [3.846, 9.616, -4.76], [0.0, 13.462, -4.76], [0.0, 1.923, -4.76], [0.0, 5.77, -4.76], [0.0, 9.616, -4.76], [5.77, 9.616, -3.4], [5.77, 13.462, -3.4], [5.77, 1.923, -3.4], [5.77, 5.77, -3.4], [1.923, 9.616, -3.4], [1.923, 13.462, -3.4], [1.923, 1.923, -3.4], [1.923, 5.77, -3.4], [5.77, 11.539, -2.04], [5.77, 15.386, -2.04], [5.77, 3.846, -2.04], [5.77, 7.693, -2.04], [1.923, 11.539, -2.04], [1.923, 15.386, -2.04], [1.923, 3.846, -2.04], [1.923, 7.693, -2.04], [0.0, 7.693, -0.68], [0.0, 11.539, -0.68], [0.0, 0.0, -0.68], [0.0, 3.846, -0.68], [3.846, 7.693, -0.68], [3.846, 11.539, -0.68], [3.846, 0.0, -0.68], [3.846, 3.846, -0.68], [0.0, 9.616, 0.68], [0.0, 13.462, 0.68], [0.0, 1.923, 0.68], [0.0, 5.77, 0.68], [3.846, 9.616, 0.68], [3.846, 13.462, 0.68], [3.846, 1.923, 0.68], [3.846, 5.77, 0.68], [1.923, 5.77, 2.04], [1.923, 9.616, 2.04], [1.923, 13.462, 2.04], [1.923, 1.923, 2.04], [5.77, 5.77, 2.04], [5.77, 9.616, 2.04], [5.77, 13.462, 2.04], [5.77, 1.923, 2.04], [1.923, 7.693, 3.4], [1.923, 11.539, 3.4], [1.923, 15.386, 3.4], [1.923, 3.846, 3.4], [5.77, 7.693, 3.4], [5.77, 11.539, 3.4], [5.77, 15.386, 3.4], [5.77, 3.846, 3.4], [3.846, 3.846, 4.76], [3.846, 7.693, 4.76], [3.846, 11.539, 4.76], [3.846, 0.0, 4.76], [0.0, 3.846, 4.76], [0.0, 7.693, 4.76], [0.0, 11.539, 4.76], [0.0, 0.0, 4.76], [3.778, 5.769, 6.074], [3.853, 9.619, 6.187], [3.913, 13.462, 6.079], [3.844, 1.928, 6.185], [7.617, 5.766, 6.05], [7.704, 9.619, 6.178], [7.746, 13.46, 6.068], [-0.004, 1.926, 6.182], [1.817, 5.755, 7.378], [5.701, 5.764, 7.385], [1.988, 13.447, 7.389], [5.852, 13.458, 7.419], [1.929, 9.621, 7.605], [5.788, 9.63, 7.591], [1.918, 1.932, 7.594], [5.769, 1.925, 7.599], [1.836, 3.946, 8.876], [5.715, 3.935, 8.865], [1.849, 7.587, 8.844], [5.746, 7.611, 8.835], [5.857, 11.623, 8.902], [1.99, 11.626, 8.896], [1.97, 15.294, 8.839], [5.842, 15.311, 8.888], [7.593, 4.576, 10.126], [3.773, 4.563, 10.073], [7.621, 6.956, 10.106], [3.801, 6.99, 10.018], [3.942, 12.26, 10.112], [0.1, 12.278, 10.148], [3.902, 14.638, 10.031], [0.083, 14.664, 10.114], [6.939, 3.984, 12.535], [3.103, 3.797, 12.378], [4.496, 11.573, 12.486], [0.549, 11.531, 12.521], [6.931, 7.665, 12.467], [3.202, 7.945, 12.256], [3.85, 0.032, 12.446], [0.766, 0.072, 12.486], [4.758, 5.84, 13.078], [4.315, 13.424, 14.574], [0.571, 13.426, 14.613], [2.799, 5.854, 15.69], [7.243, 5.881, 14.768], [6.302, 11.6, 15.581], [1.169, 3.686, 15.54], [2.476, 11.562, 15.584], [5.03, 4.037, 15.441], [4.944, 7.666, 15.246], [6.299, 15.391, 14.859], [2.452, 15.358, 15.386], [1.262, 7.996, 15.225], [6.854, 6.175, 17.707], [0.566, 13.707, 17.609], [2.956, 6.381, 18.287], [4.46, 13.7, 17.61], [6.813, 2.23, 18.315], [0.632, 9.788, 18.414], [3.02, 2.212, 18.366], [4.453, 9.799, 18.422], [6.387, 11.738, 18.51], [1.132, 4.191, 18.464], [2.538, 11.787, 18.494], [4.922, 4.265, 18.447], [6.437, 12.931, 20.915], [1.003, 5.154, 20.988], [2.588, 12.938, 20.921], [4.895, 5.157, 20.981], [6.804, 3.07, 21.027], [0.674, 10.843, 21.111], [2.919, 3.046, 21.095], [4.512, 10.836, 21.127], [6.44, 8.743, 21.289], [1.013, 0.963, 21.17], [2.591, 8.755, 21.324], [4.862, 0.977, 21.188], [6.475, 9.832, 23.74], [0.968, 2.024, 23.648], [2.635, 9.854, 23.764], [4.791, 2.021, 23.667], [6.753, 3.986, 23.791], [0.684, 11.811, 23.837], [2.91, 4.005, 23.817], [4.544, 11.82, 23.842], [6.742, 15.423, 24.408], [0.703, 7.827, 24.465], [2.908, 15.422, 24.424], [4.526, 7.839, 24.48], [6.409, 10.016, 26.687], [1.032, 2.269, 26.603], [2.544, 9.977, 26.764], [4.892, 2.24, 26.677]]}}, {"contact_face": "(10-1)", "contact_strains_percent": [5.6, 4.1], "area_angstrom2": 118.4, "formula": "Nb16Si145Te38", "electron_barrier_eV": 0.45, "hole_barrier_eV": 0.67, "interface_energy_J_per_m2": 0.98, "rough_electron_barriers_at_the_semiconductors_upper_and_lower_faces_from_the_field_in_its_middle_eV": [0.34, 0.56], "k_mesh": [4, 2, 1], "largest_force_eV_per_angstrom": 0.108, "relaxation_settled": true, "thickest_mixed_layer_angstrom": 0.0, "contact_atoms": 54, "contact_atoms_over_3.6_angstrom_from_the_semiconductors": 41, "structure_from_the_learned_potential": {"lattice_angstrom": [[7.693, 0.0, 0.0], [0.0, 15.386, 0.0], [-1.736, 2.682, 39.415]], "species": ["Te", "Te", "Te", "Te", "Te", "Te", "Nb", "Nb", "Nb", "Te", "Te", "Nb", "Te", "Te", "Te", "Te", "Te", "Si", "Si", "Si", "Si", "Si", "Si", "Si", "Si", "Si", "Si", "Si", "Si", "Si", "Si", "Si", "Si", "Si", "Si", "Si", "Si", "Si", "Si", "Si", "Si", "Si", "Si", "Si", "Si", "Si", "Si", "Si", "Si", "Si", "Si", "Si", "Si", "Si", "Si", "Si", "Si", "Si", "Si", "Si", "Si", "Si", "Si", "Si", "Si", "Si", "Si", "Si", "Si", "Si", "Si", "Si", "Si", "Si", "Si", "Si", "Si", "Si", "Si", "Si", "Si", "Si", "Si", "Si", "Si", "Si", "Si", "Si", "Si", "Si", "Si", "Si", "Si", "Si", "Si", "Si", "Si", "Si", "Si", "Si", "Si", "Si", "Si", "Si", "Si", "Si", "Si", "Si", "Si", "Si", "Si", "Si", "Si", "Si", "Si", "Si", "Si", "Si", "Si", "Si", "Si", "Si", "Si", "Si", "Si", "Si", "Si", "Si", "Si", "Si", "Si", "Si", "Si", "Si", "Si", "Si", "Si", "Si", "Si", "Si", "Si", "Si", "Si", "Si", "Si", "Si", "Si", "Si", "Si", "Si", "Si", "Si", "Si", "Si", "Si", "Si", "Si", "Si", "Si", "Si", "Si", "Si", "Te", "Te", "Te", "Te", "Te", "Te", "Te", "Nb", "Nb", "Nb", "Nb", "Te", "Te", "Te", "Te", "Nb", "Nb", "Te", "Te", "Te", "Te", "Te", "Te", "Nb", "Nb", "Te", "Te", "Te", "Te", "Nb", "Nb", "Te", "Te", "Te", "Te", "Nb", "Nb"], "cartesian_positions_angstrom": [[5.772, 4.853, -17.222], [1.854, 4.875, -16.383], [3.585, 8.148, -15.545], [7.613, 7.794, -15.407], [7.696, 14.037, -16.11], [3.82, 13.857, -15.96], [7.361, 2.919, -15.908], [4.082, 2.957, -15.922], [5.256, 6.12, -14.902], [1.871, 1.524, -14.718], [5.707, 1.274, -14.483], [1.975, 6.689, -13.851], [7.525, 4.714, -13.672], [3.626, 4.417, -13.488], [1.927, 11.551, -13.261], [5.768, 11.888, -13.171], [5.763, 7.969, -12.83], [0.383, 7.548, -11.713], [3.457, 7.565, -11.678], [0.953, -0.002, -11.227], [7.724, 11.534, -11.585], [3.816, 11.562, -11.564], [3.266, 0.002, -11.738], [6.958, 3.902, -11.295], [4.565, 3.854, -11.172], [0.069, 13.467, -10.224], [0.073, 9.518, -10.321], [3.768, 9.533, -10.312], [0.024, 1.914, -10.26], [3.758, 13.543, -10.273], [7.663, 5.818, -10.13], [3.814, 1.824, -10.253], [3.878, 5.829, -10.11], [5.769, 9.556, -8.981], [5.751, 13.502, -8.957], [1.919, 9.643, -8.855], [5.767, 1.82, -8.883], [1.936, 13.434, -8.788], [1.929, 2.013, -8.841], [1.919, 5.728, -8.811], [5.777, 5.87, -8.738], [5.769, 11.526, -7.605], [5.775, 3.826, -7.525], [1.923, 0.032, -7.507], [1.921, 11.522, -7.442], [1.921, 7.7, -7.503], [5.78, 15.34, -7.474], [1.924, 3.862, -7.415], [5.771, 7.771, -7.426], [3.878, 11.532, -6.144], [3.843, 0.001, -6.13], [3.871, 3.841, -6.116], [3.829, 7.705, -6.113], [-0.034, 11.534, -6.144], [0.013, -0.002, -6.124], [-0.02, 3.841, -6.113], [0.017, 7.707, -6.111], [3.846, 13.462, -4.76], [3.846, 1.923, -4.76], [3.846, 5.77, -4.76], [3.846, 9.616, -4.76], [0.0, 13.462, -4.76], [0.0, 1.923, -4.76], [0.0, 5.77, -4.76], [0.0, 9.616, -4.76], [5.77, 9.616, -3.4], [5.77, 13.462, -3.4], [5.77, 1.923, -3.4], [5.77, 5.77, -3.4], [1.923, 9.616, -3.4], [1.923, 13.462, -3.4], [1.923, 1.923, -3.4], [1.923, 5.77, -3.4], [5.77, 11.539, -2.04], [5.77, 15.386, -2.04], [5.77, 3.846, -2.04], [5.77, 7.693, -2.04], [1.923, 11.539, -2.04], [1.923, 15.386, -2.04], [1.923, 3.846, -2.04], [1.923, 7.693, -2.04], [0.0, 7.693, -0.68], [0.0, 11.539, -0.68], [0.0, 0.0, -0.68], [0.0, 3.846, -0.68], [3.846, 7.693, -0.68], [3.846, 11.539, -0.68], [3.846, 0.0, -0.68], [3.846, 3.846, -0.68], [0.0, 9.616, 0.68], [0.0, 13.462, 0.68], [0.0, 1.923, 0.68], [0.0, 5.77, 0.68], [3.846, 9.616, 0.68], [3.846, 13.462, 0.68], [3.846, 1.923, 0.68], [3.846, 5.77, 0.68], [1.923, 5.77, 2.04], [1.923, 9.616, 2.04], [1.923, 13.462, 2.04], [1.923, 1.923, 2.04], [5.77, 5.77, 2.04], [5.77, 9.616, 2.04], [5.77, 13.462, 2.04], [5.77, 1.923, 2.04], [1.923, 7.693, 3.4], [1.923, 11.539, 3.4], [1.923, 15.386, 3.4], [1.923, 3.846, 3.4], [5.77, 7.693, 3.4], [5.77, 11.539, 3.4], [5.77, 15.386, 3.4], [5.77, 3.846, 3.4], [3.846, 3.846, 4.76], [3.846, 7.693, 4.76], [3.846, 11.539, 4.76], [3.846, 0.0, 4.76], [0.0, 3.846, 4.76], [0.0, 7.693, 4.76], [0.0, 11.539, 4.76], [0.0, 0.0, 4.76], [3.861, 5.777, 6.121], [3.84, 9.619, 6.148], [3.864, 13.452, 6.116], [3.821, 1.922, 6.103], [7.679, 5.778, 6.125], [7.691, 9.616, 6.153], [7.674, 13.453, 6.117], [0.026, 1.924, 6.106], [5.768, 1.901, 7.39], [1.927, 5.754, 7.449], [1.924, 13.464, 7.429], [5.758, 9.67, 7.531], [1.923, 9.573, 7.533], [5.766, 5.823, 7.517], [1.926, 1.933, 7.511], [5.768, 13.388, 7.517], [5.763, 3.8, 8.738], [1.908, 11.57, 8.801], [1.923, 7.596, 8.89], [5.772, 15.374, 8.74], [5.766, 7.791, 8.929], [1.931, -0.032, 8.824], [1.932, 3.888, 8.862], [5.78, 11.522, 9.03], [7.641, 3.849, 10.139], [3.905, 3.863, 10.172], [0.028, 7.787, 10.301], [3.728, 11.538, 10.288], [-0.043, -0.005, 10.116], [3.822, 7.706, 10.324], [3.902, 0.023, 10.131], [0.124, 11.467, 10.332], [6.966, 5.784, 11.301], [2.877, 9.609, 11.307], [4.554, 5.743, 11.449], [-0.011, 13.508, 11.545], [3.856, 13.541, 11.559], [0.083, 1.902, 11.445], [3.813, 1.923, 11.49], [0.562, 9.606, 11.792], [1.94, 1.748, 12.89], [5.768, 13.108, 13.179], [1.923, 14.258, 13.172], [5.811, 1.717, 13.084], [0.119, 5.358, 13.7], [3.937, 5.103, 13.892], [5.952, 8.643, 14.692], [2.077, 8.305, 15.002], [1.654, 3.391, 14.975], [6.112, 3.782, 15.162], [-0.177, 6.873, 16.127], [4.388, 6.926, 16.125], [0.102, 11.51, 16.135], [3.927, 11.278, 16.321], [3.887, 2.031, 15.876], [-0.016, 1.705, 16.12], [1.712, 9.645, 17.404], [6.114, 9.593, 17.373], [2.13, 5.25, 16.973], [5.879, 5.028, 17.52], [2.059, 14.232, 18.324], [5.875, 14.321, 18.179], [3.95, 8.083, 18.502], [0.121, 7.82, 18.715], [-0.0, 12.227, 18.768], [4.114, 12.284, 18.782], [0.149, 1.854, 19.642], [3.976, 2.017, 19.509], [2.029, 10.775, 19.998], [5.904, 10.631, 20.084], [2.198, 0.426, 20.844], [5.716, 0.359, 20.842], [5.981, 4.586, 21.084], [2.08, 4.827, 20.897], [0.119, 13.812, 21.272], [3.974, 13.699, 21.459], [0.459, 3.048, 22.23], [3.814, 3.022, 22.222]]}, "structure_relaxed_in_r2scan": {"lattice_angstrom": [[7.693, 0.0, 0.0], [0.0, 15.386, 0.0], [-1.871, 2.034, 39.772]], "species": ["Te", "Te", "Te", "Te", "Te", "Te", "Nb", "Nb", "Nb", "Te", "Te", "Nb", "Te", "Te", "Te", "Te", "Te", "Si", "Si", "Si", "Si", "Si", "Si", "Si", "Si", "Si", "Si", "Si", "Si", "Si", "Si", "Si", "Si", "Si", "Si", "Si", "Si", "Si", "Si", "Si", "Si", "Si", "Si", "Si", "Si", "Si", "Si", "Si", "Si", "Si", "Si", "Si", "Si", "Si", "Si", "Si", "Si", "Si", "Si", "Si", "Si", "Si", "Si", "Si", "Si", "Si", "Si", "Si", "Si", "Si", "Si", "Si", "Si", "Si", "Si", "Si", "Si", "Si", "Si", "Si", "Si", "Si", "Si", "Si", "Si", "Si", "Si", "Si", "Si", "Si", "Si", "Si", "Si", "Si", "Si", "Si", "Si", "Si", "Si", "Si", "Si", "Si", "Si", "Si", "Si", "Si", "Si", "Si", "Si", "Si", "Si", "Si", "Si", "Si", "Si", "Si", "Si", "Si", "Si", "Si", "Si", "Si", "Si", "Si", "Si", "Si", "Si", "Si", "Si", "Si", "Si", "Si", "Si", "Si", "Si", "Si", "Si", "Si", "Si", "Si", "Si", "Si", "Si", "Si", "Si", "Si", "Si", "Si", "Si", "Si", "Si", "Si", "Si", "Si", "Si", "Si", "Si", "Si", "Si", "Si", "Si", "Si", "Te", "Te", "Te", "Te", "Te", "Te", "Te", "Nb", "Nb", "Nb", "Nb", "Te", "Te", "Te", "Te", "Nb", "Nb", "Te", "Te", "Te", "Te", "Te", "Te", "Nb", "Nb", "Te", "Te", "Te", "Te", "Nb", "Nb", "Te", "Te", "Te", "Te", "Nb", "Nb"], "cartesian_positions_angstrom": [[5.789, 4.985, -17.217], [1.883, 5.095, -16.513], [3.653, 8.28, -15.444], [7.647, 7.982, -15.283], [7.72, 14.25, -16.406], [3.878, 13.971, -16.236], [7.65, 3.011, -16.101], [3.922, 3.036, -16.1], [5.273, 6.2, -14.903], [1.93, 1.46, -14.84], [5.758, 1.47, -14.736], [1.971, 6.781, -13.83], [7.553, 4.737, -13.742], [3.624, 4.441, -13.569], [1.943, 11.619, -13.247], [5.782, 11.962, -13.145], [5.784, 8.054, -12.822], [0.398, 7.534, -11.706], [3.452, 7.6, -11.688], [1.011, -0.024, -11.062], [7.739, 11.513, -11.579], [3.833, 11.554, -11.549], [3.246, -0.034, -11.579], [6.963, 3.907, -11.365], [4.567, 3.858, -11.249], [0.065, 13.408, -10.196], [0.086, 9.496, -10.324], [3.774, 9.531, -10.301], [0.018, 1.945, -10.263], [3.774, 13.488, -10.224], [7.66, 5.8, -10.154], [3.826, 1.85, -10.256], [3.875, 5.826, -10.159], [5.778, 9.546, -8.985], [5.761, 13.492, -8.924], [1.922, 9.649, -8.854], [5.77, 1.827, -8.884], [1.944, 13.412, -8.759], [1.938, 2.025, -8.849], [1.922, 5.719, -8.838], [5.767, 5.86, -8.767], [5.768, 11.512, -7.602], [5.763, 3.826, -7.544], [1.928, 0.034, -7.522], [1.912, 11.508, -7.415], [1.922, 7.693, -7.529], [5.787, 15.348, -7.468], [1.917, 3.865, -7.415], [5.772, 7.756, -7.44], [3.879, 11.526, -6.139], [3.841, 0.003, -6.131], [3.869, 3.843, -6.12], [3.827, 7.702, -6.123], [-0.044, 11.528, -6.132], [0.022, 0.002, -6.123], [-0.034, 3.844, -6.12], [0.021, 7.701, -6.121], [3.846, 13.462, -4.76], [3.846, 1.923, -4.76], [3.846, 5.77, -4.76], [3.846, 9.616, -4.76], [0.0, 13.462, -4.76], [0.0, 1.923, -4.76], [0.0, 5.77, -4.76], [0.0, 9.616, -4.76], [5.77, 9.616, -3.4], [5.77, 13.462, -3.4], [5.77, 1.923, -3.4], [5.77, 5.77, -3.4], [1.923, 9.616, -3.4], [1.923, 13.462, -3.4], [1.923, 1.923, -3.4], [1.923, 5.77, -3.4], [5.77, 11.539, -2.04], [5.77, 15.386, -2.04], [5.77, 3.846, -2.04], [5.77, 7.693, -2.04], [1.923, 11.539, -2.04], [1.923, 15.386, -2.04], [1.923, 3.846, -2.04], [1.923, 7.693, -2.04], [0.0, 7.693, -0.68], [0.0, 11.539, -0.68], [0.0, 0.0, -0.68], [0.0, 3.846, -0.68], [3.846, 7.693, -0.68], [3.846, 11.539, -0.68], [3.846, 0.0, -0.68], [3.846, 3.846, -0.68], [0.0, 9.616, 0.68], [0.0, 13.462, 0.68], [0.0, 1.923, 0.68], [0.0, 5.77, 0.68], [3.846, 9.616, 0.68], [3.846, 13.462, 0.68], [3.846, 1.923, 0.68], [3.846, 5.77, 0.68], [1.923, 5.77, 2.04], [1.923, 9.616, 2.04], [1.923, 13.462, 2.04], [1.923, 1.923, 2.04], [5.77, 5.77, 2.04], [5.77, 9.616, 2.04], [5.77, 13.462, 2.04], [5.77, 1.923, 2.04], [1.923, 7.693, 3.4], [1.923, 11.539, 3.4], [1.923, 15.386, 3.4], [1.923, 3.846, 3.4], [5.77, 7.693, 3.4], [5.77, 11.539, 3.4], [5.77, 15.386, 3.4], [5.77, 3.846, 3.4], [3.846, 3.846, 4.76], [3.846, 7.693, 4.76], [3.846, 11.539, 4.76], [3.846, 0.0, 4.76], [0.0, 3.846, 4.76], [0.0, 7.693, 4.76], [0.0, 11.539, 4.76], [0.0, 0.0, 4.76], [3.868, 5.776, 6.124], [3.834, 9.616, 6.147], [3.873, 13.455, 6.104], [3.818, 1.927, 6.109], [7.677, 5.775, 6.128], [7.694, 9.614, 6.156], [7.675, 13.457, 6.111], [0.031, 1.927, 6.114], [5.768, 1.918, 7.399], [1.93, 5.762, 7.447], [1.933, 13.471, 7.406], [5.754, 9.66, 7.532], [1.923, 9.568, 7.546], [5.77, 5.822, 7.535], [1.928, 1.946, 7.534], [5.77, 13.403, 7.512], [5.767, 3.807, 8.767], [1.91, 11.583, 8.774], [1.91, 7.59, 8.911], [5.765, 15.387, 8.742], [5.762, 7.778, 8.938], [1.93, -0.039, 8.813], [1.936, 3.909, 8.882], [5.781, 11.539, 9.007], [7.647, 3.87, 10.17], [3.906, 3.878, 10.202], [0.011, 7.776, 10.317], [3.734, 11.574, 10.264], [-0.039, 0.011, 10.105], [3.829, 7.653, 10.335], [3.889, 0.027, 10.131], [0.126, 11.509, 10.289], [6.972, 5.789, 11.386], [2.862, 9.609, 11.195], [4.558, 5.719, 11.547], [-0.018, 13.525, 11.52], [3.855, 13.548, 11.553], [0.089, 1.903, 11.438], [3.8, 1.919, 11.488], [0.592, 9.644, 11.679], [1.933, 1.765, 12.901], [5.769, 13.065, 13.15], [1.913, 14.266, 13.158], [5.807, 1.594, 13.055], [0.093, 5.211, 13.774], [3.949, 4.977, 13.984], [5.98, 8.379, 14.808], [2.098, 8.146, 15.06], [1.634, 3.282, 15.067], [6.132, 3.598, 15.185], [-0.064, 6.699, 16.275], [4.324, 6.782, 16.323], [0.118, 11.219, 16.226], [3.924, 10.973, 16.417], [3.835, 1.76, 15.83], [-0.021, 1.437, 15.989], [1.661, 9.329, 17.551], [6.208, 9.279, 17.5], [2.176, 5.006, 17.131], [5.901, 4.776, 17.57], [2.007, 13.943, 18.319], [5.85, 13.908, 18.275], [3.99, 7.798, 18.732], [0.12, 7.494, 18.92], [0.071, 11.903, 18.892], [3.925, 11.949, 18.879], [0.103, 1.636, 19.631], [3.927, 1.655, 19.625], [1.991, 10.378, 20.198], [5.873, 10.362, 20.178], [2.041, 0.07, 20.866], [5.866, 0.017, 20.891], [5.862, 4.174, 21.209], [1.982, 4.511, 20.996], [0.094, 13.403, 21.442], [3.935, 13.411, 21.482], [0.485, 2.623, 22.318], [3.549, 2.621, 22.333]]}}], "notes_on_the_results": {"notes": ["the search could add or remove atoms at the chemical potentials given, as if from a reservoir, and the interface energy includes what that gained; had the two crystals been their only source, with pure elements left over, the same cells would give 1.13 J/m², or less if those elements reacted in turn"]}, "run_times": ["structure search with the learned potential PET-MAD, 2 runs (199 to 225 atoms): 860 to 893 s each on 16 vCPUs (AMD EPYC).", "r²SCAN relaxation in our DFT code (225 atoms): 891 s on 60 vCPUs (Intel Xeon).", "r²SCAN single point in our DFT code (225 atoms): 765 s on 60 vCPUs (Intel Xeon).", "r²SCAN relaxation in our DFT code (199 atoms): 2,151 s on 16 vCPUs (Intel Xeon).", "r²SCAN single point in our DFT code (199 atoms): 221 s on 16 vCPUs (AMD EPYC)."]}